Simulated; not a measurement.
{"formula": "Ag3Zn4Ga", "space_group": "P4/mmm", "property": "optical response and colour of a metal", "method": {"name": "r²SCAN", "program": "dft", "known_error": "In our tests on 21 metals, its reflectance near 633 nm missed the measured one by 4 percentage points in the median, but by 19 to 28 in copper, TiN and AuAl₂, and in an earlier test by 38 in VN."}, "notes": ["The spectrum is that of independent particles, without local fields or spin–orbit coupling. The free electrons' damping isn't calculated, but taken as 0.1 eV. The transitions between bands are smeared by 0.1 eV, and their lifetimes, which would smooth peaks and dips, are left out.", "A reflectance is a flat surface's at normal incidence, and the colour is that of its mirror reflection in daylight. They and ε are means over polarisations. The film is free-standing and has that mean ε, and the sunlight is AM1.5G. The sphere is far smaller than the wavelength, and a value for a range is a mean over photon energy.", "r²SCAN puts the filled d bands of Ag too high, so any transitions from them begin too low, in a true metal by some tenths of an eV.", "The lowest plasmon is taken as the first energy at which ε₁ rises through zero with an ε₂ under 2, or under 5 if that zero is sharp. The strongest peak of energy loss can lie far higher. Over 8 eV ε₁ often grazes zero, so the plasmon can be many eV wide, and another zero could have counted. Its energy hasn't been tested against measurement."], "values": {"unscreened_plasma_energy_of_free_electrons_eV": 8.64, "least_unscreened_plasma_energy_over_polarisations_eV": 8.3, "polarisation_of_plasmon_and_onset": "none, as they are those of the mean ε", "lowest_plasmon_eV": 10.65, "interband_onset_eV": null, "reflectance_percent": {"450 nm": 80, "550 nm": 85, "633 nm": 85, "650 nm": 85}, "permittivity_at_633_nm": {"ε1": -33, "ε2": 18}, "interband_ε2": {"0.5 eV": 75, "0.75 eV": 44, "1 eV": 45, "1.25 eV": 37, "1.5 eV": 30, "2 eV": 15, "3 eV": 7.0, "5 eV": 2.7}, "plasmonic_quality_−ε1/ε2_at_633_nm": 1.9, "colour_CIELAB": {"L*": 94, "a*": -1, "b*": 3, "C*": 3}, "sunlight_absorbed_by_an_opaque_piece_percent": 15, "daylight_through_a_10_nm_film_percent": 19, "width_of_hyperbolic_range_eV": 0.0, "absorption_of_a_small_sphere_in_water_um2_per_um3": {"400 to 700 nm": 7.9, "700 to 1350 nm": 1.6}, "mean_interband_ε2_from_800_to_2500_nm": 43}, "structure": {"cell": {"a": 2.833, "c": 15.635}, "sites": [["Ag", "1a", 0, 0, 0], ["Ag", "2g", 0, 0, 0.248], ["Zn", "2h", 0.5, 0.5, 0.1238], ["Zn", "2h", 0.5, 0.5, 0.3746], ["Ga", "1b", 0, 0, 0.5]], "relaxed_in": "r²SCAN", "starting_structure": "a calculated one from the Alexandria database"}, "ground_state": {"method": "r²SCAN", "program": "dft", "energy_above_hull_meV_per_atom": 65, "magnetic_order": "none"}, "notes_on_the_results": {"notes": ["The free electrons' plasma energy is 8.64 eV (8.8 across c and 8.3 along c). With the transitions between bands, the lowest plasmon lies at 10.65 eV, where the mean ε₁ rises through zero and ε₂, with the free electrons' part, is 1.3.", "The mean ε₂ of the transitions between bands is already over 1 at 0.3 eV, the lowest energy that is looked at, so no onset is given. A clear window, in which it stays under 1 just above the plasmon, is looked for only where the plasmon lies under 5 eV.", "The absorption of a small sphere of it in water has no strong, clear peak between 0.5 and 5 eV, but rises to 195 μm² per μm³ by 5 eV. The sphere's plasmon needs ε₁ near −3.5 and a small ε₂."]}, "run_times": {"this_property": ["r²SCAN single point with independent-particle optics (8 atoms, 484 k-points, 242-point k-mesh for the optics, 101 bands, k·p interpolation between the k-points): 69 s on 4 vCPUs (AMD EPYC)."]}}